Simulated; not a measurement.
{"material": "amorphous SiO₂/largely crystalline HfO₂ with an oxide layer of Rb, at 10.9×10¹⁴ cations/cm²", "family": "thinner and thicker dipole layers between amorphous silica and largely crystalline hafnia", "design": {"dopant": "Rb", "codopant": null, "share": 50, "cations": 12}, "added_cations_1e14_per_cm2": {"Rb": 10.88}, "method": "Learned potentials made this structure. NEP89 quenched the two films, and PET-MAD relaxed them, and then, with every mass set to 25 u, melted the middle of the stack at 5000 K, held it at 3200 K for 4.5 ps, cooled it to 1400 K in 9 ps and then to 100 K, and relaxed it. r²SCAN at 500 eV (PAW, Γ point, dipole correction) then relaxed it for up to 12 steps, towards 0.12 eV/Å. Atoms tagged 0 stayed where the potentials put them, and those tagged 2 moved as one body. The undoped stacks' and crystalline oxides' values were calculated beforehand in the DFT code, with the same PAW files. A threshold shift is the vacuum step of a blank, which is the same stack with a layer of HfO₂, less this stack's. The blank's layer has as many cations as this one. What HSE06 adds to the blank is taken from a blank with eight. No cell was tested for whether bonds still join the silica to the hafnia.", "check_against_measurements": "At this dose the method failed its check. With La, Al and Y, mean shifts from the blank were 0.37 V off, where predicting no shift gives 0.29, though the three came out in the measured order. From the stack with no layer, which wasn't the check's zero, they were 0.20 V off. The measured values were interpolated or scaled from other doses, and the other elements and quantities are unchecked at this one. No measured shift was compared for Rb.", "limits": "There is no silicon channel, gate metal or fixed charge, and the layer was put at the interface by hand. The potentials have no explicit long-range electrostatics. PET-MAD's energies favour large dipoles more than r²SCAN's do, so it probably exaggerates differences between layers. The slab's free faces can set its gap. The melt's height is fixed by an assumed volume for each oxide, which the added thickness mostly repeats.", "note": "This is one small glass. Its step scatters from glass to glass by 0.6 to 1.2 V, depending on the layer, so only the mean of many is a prediction. A state's shares are as the DFT code divides it among the atoms, and another division would give other shares.", "zero_of_the_shifts": "The blank only adds HfO₂ to HfO₂, which should shift nothing, yet its vacuum step lies 0.41 ± 0.05 V from that of the stack with no layer, for an unknown cause. So the zero of these shifts is unsure by about that much, and those from the blank were mostly more negative than the measured ones.", "threshold_shift_of_all_cells_V": {"mean": -2.973, "standard_error": 0.124, "cells": 98, "mean_from_the_stack_with_no_layer": -2.576}, "r2SCAN": {"vacuum_step_hafnia_less_silica_eV": 0.471, "slab_gap_eV": 3.517, "highest_filled_state_shares": {"Si": 0.0, "O": 0.95, "Hf": 0.04, "Rb": 0.02}, "lowest_empty_state_shares": {"Si": 0.14, "O": 0.56, "Hf": 0.01, "Rb": 0.29}, "threshold_shift_V": -1.176, "largest_force_left_eV_per_angstrom": 0.27, "dopants": {"Rb": {"effective_coordination_number": 5.06, "oxygen_bond_angstrom": 2.905, "share_of_its_oxygens_on_Si": 0.57, "share_of_its_oxygens_on_Hf": 0.43}}, "Si_O_Si_bridges": 45, "oxygens_on_one_Si": 6, "O_O_bonds": 0}, "structure_from_the_learned_potentials": {"cell_angstrom": [10.5, 10.5, 31.0], "elements": "Si Si O O Si O Si O O O O O Si O O O Si O O O O Si O O Si O O O O O Si O O O O O O Si O O Si O O O Si O O O O O O Si O Si O O O Si O Si Si O Si Si Si Si Si O Si O Si O O O O Hf O Hf O O Hf O O Hf Hf Hf O Hf Hf O Hf O O O O O O O O Hf Hf O O O Hf Hf O Hf O O O O O Hf O O Hf Hf O O O Hf O O O O O Hf O O O Hf Hf O O O O Hf Hf Hf O O O O O Rb Rb Rb Rb Rb O Rb Rb Rb Rb O Rb O O O Rb Rb", "tags": "111011001010100101001111001110011000111011100111001000000111101000000110222122221111121121111222212122212212221121122211112111211122212211212121111111111111111111", "positions_angstrom": [[2.888, 5.442, 13.043], [0.977, 4.414, 11.368], [9.403, 7.725, 10.109], [8.092, 8.083, 7.84], [0.256, 2.989, 9.107], [2.516, 3.982, 13.754], [3.524, 4.917, 7.865], [3.116, 3.634, 6.921], [3.037, 0.537, 10.734], [4.098, 6.416, 5.374], [4.944, 2.902, 11.518], [0.769, 2.7, 5.944], [2.315, 2.557, 12.926], [2.774, 8.664, 6.344], [2.64, 6.227, 7.507], [7.584, 1.567, 9.872], [5.498, 5.743, 6.006], [0.502, 4.442, 9.812], [1.29, 6.825, 5.418], [4.812, 10.078, 5.938], [5.394, 9.901, 10.202], [4.571, 4.263, 10.747], [9.291, 7.843, 12.88], [2.076, 3.187, 11.425], [6.309, 0.128, 6.132], [5.06, 5.32, 7.512], [5.937, 0.603, 12.49], [5.26, 8.506, 12.526], [3.524, 4.529, 9.468], [6.863, 2.955, 7.575], [2.055, 2.389, 6.901], [5.03, 1.785, 9.138], [3.556, 1.606, 13.297], [10.346, 6.828, 7.759], [1.585, 2.335, 8.459], [8.13, 5.674, 8.853], [0.893, 1.855, 13.336], [8.604, 2.328, 10.86], [5.849, 2.751, 14.103], [6.619, 6.899, 5.95], [9.951, 2.734, 13.347], [10.099, 2.032, 10.232], [7.584, 6.435, 11.356], [3.594, 10.123, 8.373], [2.75, 7.057, 6.113], [8.209, 3.888, 10.792], [5.915, 4.903, 10.114], [7.566, 9.185, 11.423], [6.418, 1.572, 5.373], [9.166, 7.465, 5.518], [8.825, 1.902, 12.416], [3.431, 10.082, 6.766], [10.021, 4.987, 6.007], [7.791, 7.989, 6.232], [2.642, 0.963, 6.403], [6.151, 4.342, 5.398], [6.517, 0.387, 7.717], [5.987, 9.638, 11.705], [3.083, 6.516, 14.151], [4.207, 0.441, 9.709], [5.166, 2.003, 12.912], [9.66, 3.036, 7.928], [7.473, 5.222, 10.279], [9.029, 7.041, 8.679], [10.364, 6.546, 6.148], [6.956, 3.012, 5.942], [6.589, 1.735, 8.602], [8.534, 3.008, 5.546], [9.867, 3.431, 6.353], [9.532, 3.045, 14.813], [8.494, 7.833, 11.535], [7.341, 9.453, 5.679], [5.987, 7.393, 25.621], [8.379, 9.142, 23.614], [3.179, 0.392, 25.569], [3.708, 9.16, 21.349], [5.658, 2.143, 23.81], [9.796, 0.389, 24.099], [5.986, 0.393, 25.621], [3.13, 9.144, 23.612], [7.654, 8.874, 21.545], [1.658, 0.774, 18.551], [9.372, 1.56, 19.568], [3.244, 2.111, 21.495], [3.043, 5.824, 21.392], [7.131, 9.142, 25.199], [0.171, 9.493, 19.568], [0.718, 0.825, 20.39], [4.545, 7.393, 24.094], [4.093, 3.969, 21.933], [5.476, 4.098, 19.847], [6.789, 2.546, 20.515], [6.81, 0.349, 18.478], [5.658, 5.642, 23.809], [3.129, 2.144, 23.612], [0.737, 0.389, 25.625], [3.129, 5.646, 23.612], [5.871, 4.331, 18.025], [8.427, 3.894, 25.573], [0.262, 7.405, 19.912], [1.882, 5.64, 25.199], [5.986, 3.894, 25.623], [0.407, 9.141, 23.811], [9.376, 5.936, 19.563], [7.132, 5.642, 25.2], [1.882, 2.14, 25.199], [1.114, 7.429, 18.161], [7.131, 2.142, 25.2], [0.737, 3.891, 25.627], [3.178, 3.892, 25.568], [4.231, 7.307, 22.054], [4.385, 2.194, 19.805], [8.379, 2.144, 23.615], [5.748, 0.612, 20.127], [2.908, 9.329, 16.698], [3.179, 7.393, 25.57], [9.795, 7.39, 24.1], [4.546, 3.894, 24.095], [4.634, 0.531, 21.984], [9.384, 3.81, 21.901], [7.396, 0.299, 21.399], [8.605, 5.56, 21.32], [0.407, 5.64, 23.813], [9.264, 7.423, 21.911], [3.867, 5.383, 19.681], [1.135, 5.891, 21.0], [0.406, 2.141, 23.814], [8.748, 10.278, 18.629], [9.872, 0.578, 21.988], [6.757, 5.44, 20.781], [0.739, 7.39, 25.624], [1.884, 9.139, 25.198], [9.795, 3.89, 24.1], [2.343, 8.081, 20.364], [8.428, 7.393, 25.574], [8.428, 0.391, 25.572], [8.303, 8.605, 19.701], [8.493, 2.028, 21.423], [4.546, 0.394, 24.096], [2.229, 9.33, 18.478], [5.657, 9.143, 23.809], [1.517, 2.649, 20.797], [8.379, 5.644, 23.614], [5.813, 8.924, 20.875], [4.133, 5.28, 11.966], [6.095, 6.103, 13.799], [7.429, 2.767, 16.519], [0.682, 4.072, 18.79], [6.286, 7.212, 18.554], [0.778, 1.016, 16.047], [2.249, 0.194, 21.47], [3.291, 6.17, 16.986], [8.138, 10.17, 14.248], [3.877, 7.575, 10.174], [10.496, 6.216, 14.576], [1.652, 5.769, 11.944], [0.781, 10.006, 9.735], [4.031, 9.932, 19.421], [9.142, 10.173, 16.804], [10.298, 4.071, 12.433], [3.017, 9.264, 13.893], [4.27, 1.305, 17.052]]}, "structure_after_r2SCAN": {"cell_angstrom": [10.5, 10.5, 31.0], "elements": "Si Si O O Si O Si O O O O O Si O O O Si O O O O Si O O Si O O O O O Si O O O O O O Si O O Si O O O Si O O O O O O Si O Si O O O Si O Si Si O Si Si Si Si Si O Si O Si O O O O Hf O Hf O O Hf O O Hf Hf Hf O Hf Hf O Hf O O O O O O O O Hf Hf O O O Hf Hf O Hf O O O O O Hf O O Hf Hf O O O Hf O O O O O Hf O O O Hf Hf O O O O Hf Hf Hf O O O O O Rb Rb Rb Rb Rb O Rb Rb Rb Rb O Rb O O O Rb Rb", "tags": "111011001010100101001111001110011000111011100111001000000111101000000110222122221111121121111222212122212212221121122211112111211122212211212121111111111111111111", "positions_angstrom": [[2.806, 5.527, 13.03], [0.948, 4.437, 11.355], [9.437, 7.743, 10.077], [8.092, 8.083, 7.84], [0.262, 2.988, 9.097], [2.498, 4.044, 13.742], [3.524, 4.917, 7.865], [3.116, 3.634, 6.921], [3.111, 0.461, 10.792], [4.098, 6.416, 5.374], [4.996, 2.986, 11.505], [0.769, 2.7, 5.944], [2.33, 2.632, 12.9], [2.774, 8.664, 6.344], [2.64, 6.227, 7.507], [7.59, 1.559, 9.854], [5.498, 5.743, 6.006], [0.482, 4.453, 9.794], [1.29, 6.825, 5.418], [4.812, 10.078, 5.938], [5.419, 9.823, 10.113], [4.576, 4.357, 10.769], [9.518, 8.094, 12.77], [2.084, 3.237, 11.395], [6.309, 0.128, 6.132], [5.06, 5.32, 7.512], [5.877, 0.58, 12.354], [5.33, 8.444, 12.444], [3.548, 4.563, 9.468], [6.863, 2.955, 7.575], [2.055, 2.389, 6.901], [5.035, 1.761, 9.156], [3.578, 1.692, 13.265], [10.346, 6.828, 7.759], [1.585, 2.335, 8.459], [8.13, 5.674, 8.853], [0.921, 1.86, 13.245], [8.596, 2.342, 10.832], [5.943, 2.639, 14.051], [6.619, 6.899, 5.95], [9.948, 2.707, 13.305], [10.094, 2.049, 10.218], [7.745, 6.433, 11.428], [3.594, 10.123, 8.373], [2.75, 7.057, 6.113], [8.156, 3.886, 10.794], [5.918, 5.055, 10.188], [7.607, 9.194, 11.369], [6.418, 1.572, 5.373], [9.166, 7.465, 5.518], [8.841, 1.857, 12.363], [3.431, 10.082, 6.766], [10.021, 4.987, 6.007], [7.791, 7.989, 6.232], [2.642, 0.963, 6.403], [6.151, 4.342, 5.398], [6.517, 0.387, 7.717], [6.018, 9.585, 11.614], [2.992, 6.637, 14.096], [4.228, 0.393, 9.7], [5.189, 1.995, 12.836], [9.66, 3.036, 7.928], [7.498, 5.274, 10.313], [9.029, 7.041, 8.679], [10.364, 6.546, 6.148], [6.956, 3.012, 5.942], [6.589, 1.735, 8.602], [8.534, 3.008, 5.546], [9.867, 3.431, 6.353], [9.479, 2.85, 14.779], [8.584, 7.88, 11.53], [7.341, 9.453, 5.679], [5.888, 7.424, 25.333], [8.28, 9.173, 23.326], [3.081, 0.424, 25.28], [3.623, 9.181, 21.09], [5.559, 2.174, 23.522], [9.697, 0.42, 23.811], [5.888, 0.424, 25.333], [3.031, 9.175, 23.323], [7.556, 8.93, 21.308], [1.597, 0.816, 18.302], [9.273, 1.578, 19.252], [3.152, 2.145, 21.218], [2.938, 5.867, 21.137], [7.032, 9.173, 24.91], [0.098, 9.519, 19.305], [0.624, 0.877, 20.124], [4.446, 7.424, 23.806], [4.021, 3.997, 21.633], [5.347, 4.126, 19.567], [6.716, 2.574, 20.134], [6.742, 0.33, 18.175], [5.559, 5.673, 23.521], [3.03, 2.175, 23.324], [0.639, 0.421, 25.336], [3.03, 5.677, 23.324], [5.66, 4.354, 17.713], [8.329, 3.925, 25.285], [0.166, 7.419, 19.671], [1.784, 5.671, 24.911], [5.888, 3.925, 25.335], [0.309, 9.172, 23.523], [9.288, 5.956, 19.29], [7.033, 5.673, 24.911], [1.784, 2.172, 24.911], [1.028, 7.422, 17.92], [7.033, 2.173, 24.911], [0.638, 3.922, 25.339], [3.079, 3.924, 25.279], [4.163, 7.331, 21.768], [4.288, 2.215, 19.515], [8.28, 2.175, 23.327], [5.656, 0.637, 19.822], [2.622, 9.347, 16.403], [3.08, 7.424, 25.282], [9.696, 7.422, 23.811], [4.447, 3.925, 23.807], [4.545, 0.567, 21.681], [9.261, 3.84, 21.595], [7.282, 0.346, 21.114], [8.484, 5.592, 21.04], [0.308, 5.672, 23.524], [9.158, 7.456, 21.624], [3.725, 5.387, 19.413], [1.03, 5.926, 20.762], [0.308, 2.172, 23.526], [8.681, 10.235, 18.387], [9.756, 0.61, 21.686], [6.649, 5.457, 20.458], [0.64, 7.422, 25.336], [1.785, 9.17, 24.91], [9.696, 3.921, 23.812], [2.26, 8.095, 20.118], [8.329, 7.424, 25.286], [8.329, 0.422, 25.284], [8.207, 8.607, 19.461], [8.385, 2.067, 21.122], [4.448, 0.425, 23.808], [2.14, 9.367, 18.249], [5.558, 9.175, 23.52], [1.423, 2.686, 20.525], [8.28, 5.676, 23.326], [5.728, 8.959, 20.61], [4.081, 5.332, 11.984], [6.264, 5.563, 13.813], [7.591, 2.816, 16.742], [0.653, 4.151, 18.499], [6.032, 7.363, 18.386], [0.721, 0.985, 15.871], [2.162, 0.22, 21.162], [3.27, 6.042, 16.79], [7.879, 10.372, 14.263], [3.638, 7.638, 10.224], [10.718, 7.693, 15.342], [1.607, 5.808, 11.89], [0.589, 10.085, 11.041], [3.967, 9.921, 19.113], [9.156, 9.946, 16.593], [10.278, 4.048, 12.408], [3.224, 9.34, 13.768], [4.166, 1.515, 16.774]]}, "run_times": ["melt and quench of 2 cells with the learned potential PET-MAD, 64 runs (162 atoms): 3,650 to 7,437 s each on 4 vCPUs (AMD EPYC).", "r²SCAN relaxation, 106 runs (162 atoms): 187 to 972 s each on 16 vCPUs (AMD EPYC, Intel Xeon).", "HSE06 single point, 4 runs (162 atoms): 448 to 1,031 s each on 16 vCPUs (AMD EPYC, Intel Xeon).", "r²SCAN relaxation (162 atoms): 435 s on 16 vCPUs (AMD EPYC)."]}